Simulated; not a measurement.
{"formula": "Ca2RhPt3As4", "space_group": "P-4m2", "property": "optical response and colour of a metal", "method": {"name": "r²SCAN", "program": "dft", "known_error": "In our tests on 21 metals, its reflectance near 633 nm missed the measured one by 4 percentage points in the median, but by 19 to 28 in copper, TiN and AuAl₂, and in an earlier test by 38 in VN."}, "notes": ["The spectrum is that of independent particles, without local fields or spin–orbit coupling. The free electrons' damping isn't calculated, but taken as 0.1 eV. The transitions between bands are smeared by 0.1 eV, and their lifetimes, which would smooth peaks and dips, are left out.", "A reflectance is a flat surface's at normal incidence, and the colour is that of its mirror reflection in daylight. They and ε are means over polarisations. The film is free-standing and has that mean ε, and the sunlight is AM1.5G. The sphere is far smaller than the wavelength, and a value for a range is a mean over photon energy. The dip is the lowest clear local minimum from 390 to 750 nm, and its place is only rough.", "The lowest plasmon is taken as the first energy at which ε₁ rises through zero with an ε₂ under 2, or under 5 if that zero is sharp. The strongest peak of energy loss can lie far higher. Over 8 eV ε₁ often grazes zero, so the plasmon can be many eV wide, and another zero could have counted. Its energy hasn't been tested against measurement."], "values": {"unscreened_plasma_energy_of_free_electrons_eV": 3.65, "least_unscreened_plasma_energy_over_polarisations_eV": 2.89, "polarisation_of_plasmon_and_onset": "across c", "lowest_plasmon_eV": 17.72, "interband_onset_eV": null, "reflectance_percent": {"450 nm": 35, "550 nm": 47, "633 nm": 59, "650 nm": 62}, "permittivity_at_633_nm": {"ε1": -6.6, "ε2": 12}, "dip_in_reflectance": {"wavelength_nm": 420, "reflectance_percent": 34}, "interband_ε2": {"0.5 eV": 64, "0.75 eV": 33, "1 eV": 30, "1.25 eV": 25, "1.5 eV": 22, "2 eV": 11, "3 eV": 8.4, "5 eV": 6.8}, "plasmonic_quality_−ε1/ε2_at_633_nm": 0.55, "colour_CIELAB": {"L*": 75, "a*": 2, "b*": 14, "C*": 14}, "sunlight_absorbed_by_an_opaque_piece_percent": 44, "daylight_through_a_10_nm_film_percent": 39, "width_of_hyperbolic_range_eV": 0.0, "absorption_of_a_small_sphere_in_water_um2_per_um3": {"400 to 700 nm": 23, "700 to 1350 nm": 5.7}, "mean_interband_ε2_from_800_to_2500_nm": 32}, "structure": {"cell": {"a": 4.346, "c": 10.015}, "sites": [["Ca", "2g", 0, 0.5, 0.2506], ["Rh", "1a", 0, 0, 0], ["Pt", "1b", 0.5, 0.5, 0], ["Pt", "2g", 0, 0.5, 0.6278], ["As", "1c", 0.5, 0.5, 0.5], ["As", "1d", 0, 0, 0.5], ["As", "2g", 0, 0.5, 0.8706]], "relaxed_in": "r²SCAN", "starting_structure": "a calculated one from the Alexandria database"}, "ground_state": {"method": "r²SCAN", "program": "dft", "energy_above_hull_meV_per_atom": 125, "magnetic_order": "none"}, "notes_on_the_results": {"notes": ["The free electrons' plasma energy is 3.65 eV (4.0 across c and 2.9 along c). The plasmon is given for light polarised across c, where the crystal conducts best. That polarisation's ε₁ first rises through zero at 2.55 eV, but with an ε₂ of 8.4 that is too damped to count as a plasmon. The lowest zero that is sharp, or has little loss, is the plasmon at 17.72 eV.", "Up to 8 eV, the mean ε₂ of the transitions between bands has local peaks of 9.7 at 3.2 eV and 7.8 at 6.4 eV. For light polarised across c, the ε₂ of the transitions between bands is already over 1 at 0.3 eV, the lowest energy that is looked at, so no onset is given. A clear window, in which it stays under 1 just above the plasmon, is looked for only where the plasmon lies under 5 eV.", "At 633 nm, depending on the polarisation, it reflects 58% across c and 62% along c, a contrast of 4 points.", "Between 0.5 and 5 eV, a small sphere of it in water absorbs with its most prominent peak at 2.60 eV, where its cross-section for each volume is 30 μm² per μm³ and ε is −1.9 + 7.8i for the polarisation that absorbs most. By 5 eV that cross-section has risen further, to 44. The sphere's plasmon needs ε₁ near −3.5 and a small ε₂.", "From 7.67 eV to 8 eV, the highest that is looked at, ε₁ is negative for one polarisation and positive for another, and that is the widest of several such stretches. But to count as hyperbolic it has to be larger in size than ε₂ in both, and no such range is 0.05 eV wide. Within that stretch it comes nearest at 7.96 eV, where ε is −1.2 + 6.8i across c and 1.0 + 5.9i along c."]}, "run_times": {"this_property": ["r²SCAN single point with independent-particle optics (10 atoms, 294 k-points, 147-point k-mesh for the optics, 164 bands, k·p interpolation between the k-points): 59 s on 4 vCPUs (AMD EPYC)."]}}